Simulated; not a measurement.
{"formula": "Eu3Ga4Ge6", "space_group": "C2/m", "property": "orbital make-up of the electronic states", "method": {"name": "r²SCAN, with Löwdin's projections of the states", "program": "our DFT code", "known_error": "In our tests on 61 crystals, our DFT code and VASP agreed within 0.05 eV on a centre and 1 point on a share nine times in ten, but another choice of orbitals often changes a share by 10 to 60% of itself, and typically moves a centre by 0.1 eV, or by 0.3 for an early metal's d and 0.7 for a metal's p."}, "notes": ["Our DFT code projects the states on free atoms' orbitals, made orthogonal by Löwdin's method, and our own script averages over energy, so counts and shares are approximate.", "A shell's centre is the mean energy of the middle 80% of its filled states, over all its element's atoms, and its marks are the means around their 10% and 90% points. Its count includes its share of the bonds, so a formally empty shell has one too.", "Energies are from the Fermi level, and states are counted down to −12 eV, or −17 for Eu 5d, Ga 4s, Ga 4p, Ge 4s and Ge 4p. A shell may have gaps between its marks, so its centre is a mean and needn't be a level. Weight in a distant band can pull a mark far out, and the centre too.", "Densities of states are of both spins, and are converged to about 5%, except beside narrow peaks and in dips. Those at the Fermi level are averaged over about 0.1 eV, so beside a steep edge they take in its tail.", "The rest of the states lies in shells that aren't named, such as most elements' outer s, or in no orbital, as between the atoms. Most metals' empty p shells aren't projected on, so their neighbours' counts and shares take in part of that weight.", "The d shell of Eu is wide enough to take in part of the neighbours' states, so its weight in the filled states and at the Fermi level can be too high.", "These states are calculated without spin–orbit coupling, which would split Eu 4f.", "The remaining notes are on the crystal's structure and ground state.", "r²SCAN puts Eu's filled 4f levels too high, which narrows the gap of a compound of divalent Eu or closes it, and its volume can be 5% too small.", "r²SCAN can choose the wrong magnetic order in a metal."], "caution": "The crystal's structure or ground state is in some doubt; see the notes after the results.", "structure": {"cell": {"a": 24.106, "b": 4.314, "c": 10.915, "beta": 91.51}, "sites": [["Eu", "4i", 0.0228, 0, 0.3343], ["Eu", "4i", 0.144, 0, 0.6014], ["Eu", "4i", 0.3258, 0, 0.9554], ["Ga", "4i", 0.0767, 0, 0.0845], ["Ga", "4i", 0.2586, 0, 0.2429], ["Ga", "4i", 0.3616, 0, 0.6201], ["Ga", "4i", 0.4341, 0, 0.2256], ["Ge", "4i", 0.1055, 0, 0.8651], ["Ge", "4i", 0.1521, 0, 0.2615], ["Ge", "4i", 0.2093, 0, 0.8552], ["Ge", "4i", 0.2734, 0, 0.4734], ["Ge", "4i", 0.4471, 0, 0.4645], ["Ge", "4i", 0.4765, 0, 0.8971]], "relaxed_in": "r²SCAN", "starting_structure": "a measured one from the Crystallography Open Database"}, "values": {"filled_shells": {"Eu 5d": {"electrons_per_atom": 1.6, "centre_eV": -3.93, "lower_mark_eV": -9.6, "upper_mark_eV": -0.9}, "Eu 4f": {"electrons_per_atom": 6.9, "centre_eV": -0.42, "lower_mark_eV": -0.6, "upper_mark_eV": -0.3}, "Ga 4s": {"electrons_per_atom": 1.0, "centre_eV": -7.15, "lower_mark_eV": -10.7, "upper_mark_eV": -3.5}, "Ga 4p": {"electrons_per_atom": 2.0, "centre_eV": -3.96, "lower_mark_eV": -9.7, "upper_mark_eV": -1.3}, "Ge 4s": {"electrons_per_atom": 1.2, "centre_eV": -8.99, "lower_mark_eV": -11.2, "upper_mark_eV": -4.5}, "Ge 4p": {"electrons_per_atom": 2.8, "centre_eV": -3.24, "lower_mark_eV": -7.4, "upper_mark_eV": -1.2}}, "states_at_the_fermi_level_per_eV_per_atom": 0.21, "mean_states_per_eV_per_atom_in_ranges_from_the_fermi_level": {"−1.5 to 0 eV": 1.29, "−0.3 to 0 eV": 0.8, "0 to 0.3 eV": 0.17, "0 to 1.5 eV": 0.39}, "shares_at_the_fermi_level_percent": {"Eu 4f": 41, "Ge 4p": 25, "Eu 5d": 15, "Ga 4p": 9, "Ge 4s": 5, "Ga 4s": 3, "the rest": 3}, "states_at_the_fermi_level_per_eV_per_atom_of_its_element": {"Eu 5d": 0.13, "Eu 4f": 0.37, "Ga 4s": 0.022, "Ga 4p": 0.06, "Ge 4s": 0.021, "Ge 4p": 0.11}}, "ground_state": {"method": "r²SCAN", "program": "our DFT code", "energy_above_hull_meV_per_atom": 0, "magnetic_order": "ferromagnetic", "kind_of_order_is_decided_in_this_method": false}, "notes_on_the_results": {"notes": ["Within 1.5 eV of the Fermi level the density of states, per eV and atom and averaged over about 0.1 eV, is highest (5.48) at −0.40 eV. It stays above half of that from −0.58 to −0.28 eV. Within 1.5 eV of the Fermi level it is lowest (0.16) at +0.10 eV.", "The remaining notes are on the crystal's structure and ground state.", "The magnetic order is undecided, since the lowest states are too close to rank with confidence."]}, "run_times": {"this_property": ["Our DFT code, r²SCAN single point with density of states (26 atoms, 324 k-points, 1,536-point k-mesh for the density of states, spin-polarised): 19 min on 16 vCPUs (AMD EPYC)."]}}